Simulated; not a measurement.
{"formula": "La2CoS", "space_group": "Cmcm", "property": "magnetic ground state among collinear orders", "method": {"name": "r²SCAN+rVV10", "program": "dft", "known_error": "On metals of V to Ni other than oxides and halides in our tests, it told rightly whether a magnet has a net moment or is an antiferromagnet in 82 of 96, made strong magnets' net moments 14% too large on average, and gave moments to 13 of 22 that have no magnetic order. Its competing phases and elements may have used any of our builds. Put on one zero, their energies agreed within 0.13 meV per atom in nine of ten, but about one magnetic run in fifty ended in another state."}, "notes": ["The moments are spins alone, and a site's is that within a sphere whose radius is about 0.4 of its atom's shortest bond.", "A label such as La2 counts that element's sites, in the structure's order.", "Plain r²SCAN's moments in the antiferromagnetic metals that we tested were about right where the measured ones are large, but 1 to 2 μB too high where those are about 2 μB or less. Plain r²SCAN also gives moments, small or large, to many metals that have no magnetic order."], "caution": "Some of these results are doubtful; see the notes after them.", "values": {"magnetic_order": "antiferromagnetic", "kind_of_order_is_decided_in_this_method": true, "net_moment_μB_per_formula_unit": 0.0, "site_moments_μB": {"La2": [0.05, -0.05], "Co": [1.62, -1.62]}, "list_of_orders": [{"order": "the ground state's order (spins opposed in none of the Co–Co pairs at 2.28 Å, all at 4.15 Å and half at 11.39 Å)", "energy_meV_per_magnetic_atom": -48}, {"order": "spins opposed in none of the Co–Co pairs at 2.28 Å, none at 4.15 Å and all at 11.39 Å", "energy_meV_per_magnetic_atom": -3.5}, {"order": "parallel spins", "energy_meV_per_magnetic_atom": 0}, {"order": "spins opposed in half of the Co–Co pairs at 2.28 Å, none at 4.15 Å and half at 11.39 Å", "energy_meV_per_magnetic_atom": 151}, {"order": "spins opposed in all of the Co–Co pairs at 2.28 Å, none at 4.15 Å and all at 11.39 Å (0.5 μB on Co)", "energy_meV_per_magnetic_atom": 232}]}, "structure": {"cell": {"a": 4.146, "b": 24.284, "c": 4.063}, "sites": [["La", "4c", 0, 0.0667, 0.25], ["La", "4c", 0, 0.3099, 0.25], ["Co", "4c", 0, 0.4786, 0.25], ["S", "4c", 0, 0.1899, 0.25]], "relaxed_in": "r²SCAN+rVV10", "starting_structure": "a calculated one from the Alexandria database"}, "ground_state": {"method": "r²SCAN+rVV10", "program": "dft", "energy_above_hull_meV_per_atom": 80}, "notes_on_the_results": {"notes": ["By their coarse meshes of k-points, the list's energies can be several meV off.", "Spins are parallel out to 4.06 Å, and opposed in all of the Co–Co pairs at 4.15 Å and in all at 4.73 Å. The spins form alternating (110) layers, 4.1 Å apart.", "This is the lowest state found from nine collinear starts. The list's distances and energies, per Co, are from rougher runs with fewer k-points, on the structure relaxed from parallel spins. With the two compared states relaxed and with the full k-points, this state lies 50 meV per Co below parallel spins. The list leaves out further states, from +168 up."]}}